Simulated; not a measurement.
{"formula": "Cs2CaZnAs2", "space_group": "Ibam", "property": "refractive index and optical absorption", "method": {"name": "r²SCAN+rVV10 by independent particles, moved to HSE06's gap, without excitons, local fields, phonons or spin–orbit coupling", "program": "dft", "known_error": "In our tests on 54 crystals with direct gaps over 1.2 eV, it missed the refractive index measured below the gap by 3% on average, while Abbe numbers were about a quarter too high, and absorption near the edge was often only half the measured."}, "notes": ["The onsets share the error of HSE06's gap. In our tests on 150 semiconductors to which it gave 1 to 4 eV, HSE06 missed the measured gap by 0.3 eV on average, and was up to about 1 eV too narrow in ionic ones.", "The remaining notes are on the crystal's structure and ground state.", "The gap in r²SCAN+rVV10 is typically 20 to 30% too narrow, by our tests."], "caution": "Some of these results are doubtful; see the notes after them.", "structure": {"cell": {"a": 6.769, "b": 16.351, "c": 6.856}, "sites": [["Cs", "8j", 0.2363, 0.32, 0], ["Ca", "4a", 0, 0, 0.25], ["Zn", "4b", 0.5, 0, 0.25], ["As", "8j", 0.2188, 0.5829, 0]], "relaxed_in": "r²SCAN+rVV10", "starting_structure": "a calculated one from the Alexandria database"}, "values": {"refractive_index_at_long_wavelengths": 2.64, "electronic_permittivity": 6.99, "refractive_index_at_589_nm": 3.12, "refractive_index_at_589_nm_by_polarisation": {"along a": 3.19, "along b": 2.93, "along c": 3.22}, "birefringence_at_long_wavelengths": 0.152, "birefringence_at_589_nm": 0.287, "abbe_number": null, "onset_of_direct_absorption_at_1_per_μm_eV": 2.23, "onset_above_band_gap_eV": 0.61, "onset_of_direct_absorption_at_10_per_μm_eV": 2.56, "direct_absorption_at_589_nm_per_μm": 0.23, "efficiency_of_an_ideal_solar_cell_0.5_μm_thick_by_direct_absorption_percent": 13.1}, "ground_state": {"method": "r²SCAN+rVV10", "program": "dft", "energy_above_hull_meV_per_atom": 31, "magnetic_order": "none"}, "notes_on_the_results": {"notes": ["Every transition is moved up by 0.43 eV, which makes the least direct gap 1.93 eV, as in HSE06. The band gap in HSE06 is 1.62 eV, and without phonons nothing is absorbed between the two.", "The transition across r²SCAN+rVV10's least direct gap, at Γ, is forbidden or nearly so: its Kane energy 2|p|²/m is under 0.01 eV. The first transition at that point whose mean Kane energy is 1 eV or more lies 0.30 eV higher.", "Some polarisation reaches 1 per μm at 2.21 eV, and at 2.39 eV all of them do, a spread of 0.17 eV. By axis, it is first reached at 2.21 eV along a, 2.39 eV along b and 2.22 eV along c.", "Up to 9 eV, the mean ε₂, smoothed by 0.1 eV, has a peak of 13 at 3.9 eV.", "Light of 589 nm lies above the direct gap, so the index there is the real part of a complex one, which we haven't tested and which can change fast with the wavelength. The mean index rises by 0.5490 from 656 to 486 nm, for an Abbe number of 3.9, which doesn't count, since the crystal absorbs at or near those wavelengths.", "Sunlight (AM1.5G) offers 24.8 mA/cm² above the band gap of 1.62 eV, of which a film 500 nm thick on a mirror, with no reflection at its front, absorbs 11.0 by direct transitions. With only the radiative loss of a perfect absorber with that gap, a film's efficiency would be 13.1%. With so indirect a gap a real film also absorbs with a phonon's help, as silicon does, and could be far more efficient."]}, "run_times": {"this_property": ["HSE06 single point with band energies (12 atoms, 48 k-points, bands at 5 k-points): 41 s on 16 vCPUs (Intel Xeon).", "r²SCAN+rVV10 single point with independent-particle optics (12 atoms, 48 k-points, 146 bands, k·p interpolation between the k-points): 2.8 min on 4 vCPUs (Intel Xeon).", "r²SCAN+rVV10 single point with independent-particle optics (12 atoms, 48 k-points, 1 k-point for the optics, 34 empty bands): 90 s on 4 vCPUs (Intel Xeon).", "Together these used 28 vCPU-minutes."]}}